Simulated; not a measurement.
{"formula": "PbBi2S4", "space_group": "Pnma", "property": "the elastic constants, and the bulk, shear and Young's moduli", "method": {"name": "small strains, starting from the crystal as relaxed in r²SCAN+D3", "program": "our DFT code", "run_in": "r²SCAN+D3", "as_run": ["Our DFT code strained the relaxed crystal, in r²SCAN+D3."], "by_quantity": ["bulk modulus: r²SCAN+D3, Hill's mean"], "in_general": "The cell is strained slightly along each independent direction, its atoms are relaxed, and the elastic constants are read from the stresses, in the ground state's own method and magnetic order. The moduli are Hill's means for a dense polycrystal at 0 K. They say how a perfect crystal gives at first, and nothing of when it yields or breaks. Our DFT code, VASP or ABINIT gives the forces and stresses, and our own scripts fit the constants to them. Outside our DFT code they also relax the atoms, and they correct VASP's stress for its cutoff."}, "notes": ["Our DFT code strained the relaxed crystal, in r²SCAN+D3."], "caution": "Some of these results are doubtful; see the notes after them.", "structure": {"cell": {"a": 11.876, "b": 4.054, "c": 14.559}, "sites": [["Pb", "4c", 0.2407, 0.25, 0.1539], ["Bi", "4c", 0.071, 0.25, 0.893], ["Bi", "4c", 0.0915, 0.25, 0.3964], ["S", "4c", 0.0133, 0.25, 0.2137], ["S", "4c", 0.0606, 0.25, 0.59], ["S", "4c", 0.2666, 0.25, 0.8013], ["S", "4c", 0.3457, 0.25, 0.5158]], "relaxed_in": "r²SCAN+D3", "starting_structure": "a measured one from the Crystallography Open Database"}, "values": {"bulk_modulus_in_GPa": 28, "shear_modulus_in_GPa": 21, "Young's_modulus_in_GPa": 50}, "notes_on_the_results": {"notes": ["Elastic constants in GPa (atoms relaxed under strains of about 1%, x along a and y in the plane of a and b): C₁₁ = 31.2, C₁₂ = 26.9, C₁₃ = −2.5, C₂₂ = 99.4, C₂₃ = 42.4, C₃₃ = 74.8, C₄₄ = 38.9, C₅₅ = 13.6, C₆₆ = 22.6.", "A polycrystal, by Hill's mean: bulk modulus 28.3 GPa, shear modulus 20.8 GPa, Young's modulus 50.1 GPa, Poisson's ratio 0.20. The crystal is so anisotropic that the mean is only a rough guide, since Reuss's and Voigt's bounds put the bulk modulus between 18.9 and 37.7 GPa and the shear modulus between 17.4 and 24.3 GPa."]}, "run_times": {"this_calculation": ["Our DFT code, r²SCAN+D3 relaxation in a fixed cell for the elastic constants, 7 runs (28 atoms, 32 k-points): from 33 s (8 steps) to 89 s (7 steps) on 16 vCPUs, summing to 5.6 min."]}}